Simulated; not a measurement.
{"formula": "La2Ni4Ga3Al", "space_group": "P-4m2", "property": "plasma frequency and Fermi velocity", "method": {"name": "r²SCAN", "program": "The DFT code and BoltzTraP2 26.3.1", "known_error": "In our tests on 28 metals, its plasma frequencies missed the measured ones by 13% in the median and were mostly too high, most of all in the magnets Fe and FeSn, at 1.7 and 2.6 times the measured."}, "notes": ["BoltzTraP2 interpolated the bands from 300 irreducible k-points. The sums over the Fermi surface are at 300 K, without spin–orbit coupling. The plasma frequency is Drude's, unscreened. All electrons are taken to have one mean free path λ, which isn't calculated. Correlations that make electrons heavier are left out."], "caution": "The crystal's structure or ground state is in some doubt; see the notes after the results.", "values": {"plasma_frequency_eV": 3.93, "rms_fermi_velocity_1e5_m_per_s": 3.85, "resistivity_times_mean_free_path_1e-16_ohm_m2": 13.0, "lowest_plasma_frequency_eV": 2.75, "highest_plasma_frequency_eV": 4.4, "resistivity_times_mean_free_path_along_best_axis_1e-16_ohm_m2": 10.4, "resistivity_times_mean_free_path_along_worst_axis_1e-16_ohm_m2": 25.5}, "structure": {"cell": {"a": 4.228, "c": 9.721}, "sites": [["La", "2g", 0, 0.5, 0.2427], ["Ni", "1a", 0, 0, 0], ["Ni", "1b", 0.5, 0.5, 0], ["Ni", "2g", 0, 0.5, 0.6306], ["Ga", "1c", 0.5, 0.5, 0.5], ["Ga", "2g", 0, 0.5, 0.8826], ["Al", "1d", 0, 0, 0.5]], "relaxed_in": "r²SCAN", "starting_structure": "a calculated one from the Alexandria database"}, "ground_state": {"method": "r²SCAN", "program": "dft", "energy_above_hull_meV_per_atom": 50, "magnetic_order": "none", "kind_of_order_is_decided_in_this_method": false}, "notes_on_the_results": {"notes": ["The plasma frequency is 4.40 eV in the ab plane and 2.75 along c, with a root mean square of 3.93. On their own k-mesh, these sums have 0.69 states per eV and atom at the Fermi level.", "The resistivity times λ is 10.4 × 10⁻¹⁶ Ω m² in the ab plane and 25.5 along c, with a harmonic mean of 13.0.", "The remaining notes are on the crystal's structure and ground state.", "The magnetic order is undecided, since the lowest states are too close to rank with confidence."]}, "run_times": {"this_property": ["r²SCAN single point with band energies (10 atoms, 256 k-points, bands at 56 k-points): 25 s on 4 vCPUs (AMD EPYC).", "r²SCAN single point with band energies, 4 runs (10 atoms, 256 k-points): from 15 s (bands at 126 k-points) to 25 s (bands at 320 k-points) on 16 vCPUs (AMD EPYC), summing to 82 s.", "BoltzTraP2, band interpolation and Boltzmann transport, 3 runs (10 atoms, 9 bands): from 3 s (56 irreducible k-points) to 5 s (300 irreducible k-points) on 4 vCPUs (AMD EPYC), summing to 12 s.", "Together these used 24 vCPU-minutes."]}}